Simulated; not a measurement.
{"property": "core-level binding energies and their shifts (XPS)", "surface": "Si₀.₅Ge₀.₅(100), with OH on each dimer's Si and H on its Ge, on alternate sides of the row", "species": "H2O2 (hydrogen peroxide), after a reaction on the surface. It is split into O (bonded to the surface's Si), OH (bonded to the surface's Si) and H2O (with OH from the slab, with no bond to the surface). Within the adsorbate 1 O–O and 1 O–H bonds opened. Within the slab 1 Si–Si and 1 Si–O bonds opened.", "structure_from": "r²SCAN+rVV10 in our DFT code relaxed it, after a search with a learned potential. That search was for the whole adsorbate and met this product on the way, so other products may lie lower, and the barrier to it wasn't calculated. In that functional it lies at -5.76 eV from the clean slab and the free adsorbate.", "series": ["Core levels of the products of the adsorption of oxidants on Si₀.₅Ge₀.₅(100), with OH on each dimer's Si and H on its Ge, on alternate sides of the row, changing the oxidant", "Core levels of the products of the adsorption of H2O2 on Si₀.₅Ge₀.₅(100), changing how the surface is ended"], "slab": "The slab was cut from the bulk crystal, with 7 atomic layers and an H-capped back. The lowest 2 layers and their H are held. The best arrangements from annealing with the learned potential PET-MAD-S were at most 0.01 eV lower in DFT. Here its cell has 28 Si, 28 Ge, 26 H and 6 O in all, on 1.22 nm², which makes 0.82 of the added species per nm². The alloy is one random arrangement, with each layer half Ge and every dimer Si–Ge, whereas Ge gathers at a real face.", "definition": "A binding energy is the energy that takes one electron out of that atom's core shell, with the other electrons relaxed and the nuclei held, as in the main line of an X-ray photoelectron spectrum (XPS). It counts from the clean face's vacuum level, with the substrate's own lines held where they are on the clean face, as spectra are aligned in practice. A measured spectrum counts from the sample's Fermi level, and so lies several eV lower, so it's the distances between the lines here, the substrate's included, that compare with one. A shift is this line less the other, so that a positive one is a higher binding energy. Its initial-state part is the change in the depth of the shell's Kohn–Sham level without a hole, and its final-state part is the rest, which is negative where the hole is better screened. Satellites, multiplets and vibrations are left out.", "method": "Plane-wave PAW DFT in VASP 6.6.1, in r²SCAN, HSE06 and PBEsol, all on that one structure, with a cutoff of 450 eV, real-space projectors, Gaussian smearing of 0.05 eV, a shifted 2×2 mesh, and the Coulomb kernel cut off across the vacuum. The PAW files are Si_GW, Ge_d, H and O. Each energy is the difference of two self-consistent total energies, with and without the hole (ΔSCF). The hole is spherical and has no spin, and the rest of the core is frozen. The runs have no spin. The electron leaves the slab. Our own classical correction turns the thin slab, with a hole in every cell, into a thick solid with one hole. It treats the hole as a charge in a layered dielectric (after Komsa and Pasquarello, Phys. Rev. Lett. 110, 095505, 2013), whose permittivity is the slab's own answer to a field in r²SCAN. With a hole the bands' fillings are held, with few or no empty bands, so VASP's warnings of too few bands and of their order are expected. The energy is minimised until a step gains under 3 meV, or for at most 16 steps (twice, if those still gain over 30), in PBEsol from the ground state's orbitals, and then in each other functional from the last one's. That aims at the state which grows out of the ground state, though where the hole pulls an empty level down, electrons can drift into it. Ge's 3d shell is in the valence, so a hole in its 3p shell stands in for one in 3d. HSE06 took one point of that mesh, plus r²SCAN's change from there to the whole mesh. Charges are Bader's, from critic2, and count the hole's own. They're only a rough guide to a shift, since a hole makes its atom's basin swell, and the border between two atoms of one element moves easily. So a species' gain of Bader electrons overstates what the hole draws from the slab, most of all where its atom is bonded to the surface. A bond here is a distance within about 0.4 Å of the sum of two covalent radii.", "scale": "The calculation gives only differences, so each functional is made to match one measured line of each element, which no shift depends on: O 1s at 539.9 eV in H2O gas (as given by Ozaki et al., 2016); Si 2p3/2 at 107.1 eV in SiH4 gas (our estimate from the 107.3 eV that Ozaki et al., 2016 give for Si 2p, which we take for the doublet's centre); Ge 3d5/2 at 36.85 eV in GeH4 gas (our estimate from the unresolved doublet's 36.9 eV in Perry and Jolly, 1973, on a later calibration).", "known_errors": "Our lab check was on bare and ended faces of Si, Ge, diamond and SiC, small organic molecules on Si and Ge, and bare III–V faces. r²SCAN missed 31 measured shifts between two lines of one element in one sample by 0.12 eV on average, or 25% of their mean size (HSE06 by 0.12 eV and PBEsol by 0.14 eV), and by 0.6 at most, and had the right sign in 24 of the 25 of 0.2 eV or more. It missed 6 distances between lines of unlike elements by 0.17 eV on average, or 0.06% (HSE06 by 0.16 eV and PBEsol by 0.24 eV), and by 0.3 at most. In a change of those from one species or surface to another it missed by 0.23 eV, or 25% of the changes' mean size. That met our own marks. On the molecules by which we chose the PAW files, r²SCAN's shifts differed on average from those of all-electron PySCF, whose whole core relaxes, by 0.03 eV for O (2%; 8 molecules; 0.05 eV in the final-state part alone), 0.18 eV for Si (7%; 6 molecules; 0.11 eV in the final-state part alone) and 0.04 eV for Ge (1%; 5 molecules; 0.10 eV in the final-state part alone). In tests on a few insulators and semiconductors, a line moved by 0.03 eV on average and 0.16 at most with the holes twice as far apart, at the same coverage (21 holes, in PBEsol); by 0.03 eV on average and 0.10 at most with a thicker slab (9 holes, in PBEsol); by 0.01 eV on average and 0.08 at most with a finer k-mesh (15 holes, in PBEsol); by 0.03 eV on average and 0.13 at most with a cutoff of 600 eV and exact projectors (9 holes, in r²SCAN). Between our thin slabs of one compound, the distance of the substrate's own lines from each other varies by up to about 0.4 eV (0.7 in SrTiO₃). No shift of a surface species from a free molecule was checked against measurements, and such a one also has the error of the face's vacuum level. The lines are for this coverage, and include the field of the species in the other cells. In three PBEsol tests outside metals, a quarter of the coverage moved a line by 0.14 to 0.37 eV, or 14 to 27% of the species' change to the vacuum level. A line also depends on its structure: bonds 0.02 Å shorter moved one molecule's Hf 4f by 0.22 eV.", "substrate": {"about": "Its own lines are of a hole on one atom near the clean slab's middle, which is only 6 Å under its outermost atoms, moved by their initial-state shifts to the mean of that element's atoms there.", "binding_energy_eV": {"Si 2p3/2": {"r²SCAN": 103.64, "HSE06": 103.74, "PBEsol": 103.76}, "Ge 3d5/2": {"r²SCAN": 33.32, "HSE06": 33.42, "PBEsol": 33.37}}, "standard_deviation_of_those_atoms'_levels_in_r²SCAN_eV": {"Si": 0.15, "Ge": 0.1}, "electronic_permittivity_in_the_slab's_middle_in_r²SCAN": 12.3, "change_of_the_vacuum_level_from_the_clean_face's_in_r²SCAN_eV": 0.32}, "lines": [{"line": "O 1s", "atom": "O1", "which_is": "O, bonded to 2 Si of the surface", "atoms_like_it_with_itself": 1, "bond_lengths_ang": {"surface Si": [1.65, 1.67]}, "hydrogen_bonds": ["accepted from O, 2.00 Å from the H"], "height_over_the_clean_face's_outermost_heavy_atom_ang": -1.5, "binding_energy_eV": {"r²SCAN": 535.85, "HSE06": 535.78, "PBEsol": 535.88}, "shifts": [{"from": "free H2O2's O bonded to H and O", "eV": {"r²SCAN": -5.03, "HSE06": -5.12, "PBEsol": -5.09}, "initial-state_part_in_r²SCAN_eV": -1.37, "final-state_part_in_r²SCAN_eV": -3.66}], "in_r²SCAN": {"bader_charge_without_and_with_the_hole_e": [-1.65, -0.98], "species'_gain_of_bader_electrons_with_the_hole": 0.31, "correction_for_the_hole's_images_already_included_eV": 2.3}}, {"line": "O 1s", "atom": "O2", "which_is": "O in OH, bonded to H, and to Si of the surface", "atoms_like_it_with_itself": 1, "bond_lengths_ang": {"H": [0.96], "surface Si": [1.64]}, "height_over_the_clean_face's_outermost_heavy_atom_ang": 0.3, "binding_energy_eV": {"r²SCAN": 536.63, "HSE06": 536.58, "PBEsol": 536.59}, "shifts": [{"from": "free H2O2's O bonded to H and O", "eV": {"r²SCAN": -4.24, "HSE06": -4.31, "PBEsol": -4.38}, "initial-state_part_in_r²SCAN_eV": -1.51, "final-state_part_in_r²SCAN_eV": -2.73}], "in_r²SCAN": {"bader_charge_without_and_with_the_hole_e": [-1.46, -0.87], "species'_gain_of_bader_electrons_with_the_hole": 0.24, "correction_for_the_hole's_images_already_included_eV": 2.56}}, {"line": "Si 2p3/2", "atom": "Si3", "which_is": "surface Si bonded to Si and Ge, and to 2 O of the species", "atoms_like_it_with_itself": 1, "bond_lengths_ang": {"Si": [2.35], "Ge": [2.46], "species O": [1.64, 1.65]}, "height_over_the_clean_face's_outermost_heavy_atom_ang": -1.3, "binding_energy_eV": {"r²SCAN": 105.35, "HSE06": 105.41, "PBEsol": 105.3}, "shifts": [{"from": "the substrate's own line", "eV": {"r²SCAN": 1.71, "HSE06": 1.68, "PBEsol": 1.54}, "initial-state_part_in_r²SCAN_eV": 0.89, "final-state_part_in_r²SCAN_eV": 0.82}], "in_r²SCAN": {"bader_charge_without_and_with_the_hole_e": [1.74, 1.15], "correction_for_the_hole's_images_already_included_eV": 2.32}}, {"line": "O 1s", "atom": "O4", "which_is": "surface O bonded to 2 H", "atoms_like_it_with_itself": 1, "bond_lengths_ang": {"H": [0.96, 0.97]}, "hydrogen_bonds": ["accepted from O, 1.77 Å from the H", "donated to O, 2.00 Å from the H"], "height_over_the_clean_face's_outermost_heavy_atom_ang": 0.4, "binding_energy_eV": {"r²SCAN": 537.6, "HSE06": 537.58, "PBEsol": 537.51}, "in_r²SCAN": {"bader_charge_without_and_with_the_hole_e": [-1.29, -0.92], "correction_for_the_hole's_images_already_included_eV": 2.67}}, {"line": "Si 2p3/2", "atom": "Si5", "which_is": "surface Si bonded to 3 Ge, and to O of the species", "atoms_like_it_with_itself": 1, "bond_lengths_ang": {"Ge": [2.37, 2.39, 2.39], "species O": [1.67]}, "height_over_the_clean_face's_outermost_heavy_atom_ang": -2.8, "binding_energy_eV": {"r²SCAN": 104.55, "HSE06": 104.62, "PBEsol": 104.59}, "shifts": [{"from": "the substrate's own line", "eV": {"r²SCAN": 0.92, "HSE06": 0.89, "PBEsol": 0.83}, "initial-state_part_in_r²SCAN_eV": 0.62, "final-state_part_in_r²SCAN_eV": 0.3}], "in_r²SCAN": {"bader_charge_without_and_with_the_hole_e": [1.14, 0.38], "correction_for_the_hole's_images_already_included_eV": 2.22}}], "agreement_of_the_functionals": {"shifts_whose_sign_they_agree_on": 4, "shifts_whose_sign_they_disagree_on": 0, "their_mean_span": "0.12 eV, or 4% of the shifts' mean size"}, "clean_face's_top_atoms'_binding_energies_in_r²SCAN_eV": ["O bonded to H and Si, 0.0 Å deep: 536.54", "Si bonded to O and 3 Ge, 1.5 Å deep: 104.56", "Si bonded to O, Si and 2 Ge, 1.6 Å deep: 104.53", "Si bonded to O, 2 Si and Ge, 1.6 Å deep: 104.51"], "structure": {"about": "In Å, with z along the outward normal. The atoms with lines are numbered, and the rest of the species and the slab's nearest atoms follow.", "cell_ang": [[11.067, 0.0, 0.0], [0.0, 11.067, 0.0], [0.0, 0.0, 22.0]], "atoms": ["O1 0.00 0.00 0.00", "O2 1.51 1.01 1.78", "Si3 1.57 0.45 0.24", "O4 -2.12 0.77 1.90", "Si5 -0.76 -0.81 -1.24", "H 2.25 1.53 2.10", "H -1.86 1.66 2.15", "H -1.38 0.44 1.37", "H -3.87 0.66 1.67", "H 3.59 3.25 1.42", "Si 2.26 2.06 -1.33", "Ge -1.65 -2.66 -0.06", "Ge 0.71 -1.96 -2.73", "Ge -2.04 0.72 -2.55", "Ge 3.09 -1.46 0.03", "O -4.84 0.71 1.50", "H -2.16 3.74 1.44", "H -2.08 -2.23 1.36", "Ge 4.07 2.90 -0.01", "H 3.60 -1.91 1.41"]}, "run_times": ["the ground state of a slab in VASP, in PBEsol and then r²SCAN, with its answer to a field (88 atoms): 522 s on 16 vCPUs (AMD EPYC).", "the ground state of a slab in VASP, in PBEsol and then r²SCAN and then HSE06 (88 atoms): 1,047 s on 16 vCPUs (AMD EPYC).", "a core hole of a slab in VASP, in PBEsol and then r²SCAN, 5 runs (88 atoms): 303 to 665 s each on 16 vCPUs (AMD EPYC, Intel Xeon).", "a core hole of a slab in VASP, in PBEsol and then r²SCAN and then HSE06, 5 runs (88 atoms): 756 to 1,011 s each on 16 vCPUs (AMD EPYC, Intel Xeon)."]}